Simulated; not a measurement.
{"formula": "MgV4O8F4", "space_group": "P1", "property": "altermagnetism and spin splitting", "method": {"name": "r²SCAN+U (U = 1 eV on V)", "program": "dft", "known_error": "Its classing of a given order agreed with a second analysis for all 137 antiferromagnets in our tests, so it is as sure as the calculated order and structure."}, "notes": ["These values belong to the calculated collinear order, which may well not be the real one, and another order would have others.", "The remaining notes are on the crystal's structure and ground state.", "r²SCAN+U can choose the wrong magnetic order, or give one to a crystal that really has none.", "A U can give moments to a compound with one d electron that really has none, as it does the metal SrVO₃, and VO₂, whose ions really pair."], "caution": "The crystal's structure or ground state is in some doubt; see the notes after the results.", "structure": {"cell": {"a": 4.975, "b": 5.333, "c": 8.836, "alpha": 82.46, "beta": 77.57, "gamma": 67.19}, "sites": [["Mg", "1a", -0.0055, 0.0106, -0.0027], ["V", "1a", 0.0092, 0.6421, 0.4356], ["V", "1a", 0.2353, -0.0031, 0.6423], ["V", "1a", 0.3281, 0.434, 0.8979], ["V", "1a", 0.6595, 0.5443, 0.1654], ["O", "1a", -0.001, 0.6172, 0.0164], ["O", "1a", 0.0371, 0.3919, 0.5686], ["O", "1a", 0.1588, 0.8759, 0.4977], ["O", "1a", 0.267, 0.1811, 0.83], ["O", "1a", 0.3076, 0.5121, 0.3015], ["O", "1a", 0.3982, 0.6571, 0.7568], ["O", "1a", 0.6007, 0.3327, 0.0129], ["O", "1a", 0.7421, 0.6615, 0.3142], ["F", "1a", 0.4042, 0.8418, 0.0665], ["F", "1a", 0.6307, 0.954, 0.5415], ["F", "1a", 0.8825, 0.0284, 0.7837], ["F", "1a", 0.9195, 0.1751, 0.2011]], "relaxed_in": "r²SCAN+U (U = 1 eV on V)", "starting_structure": "a calculated one from the Materials Project"}, "values": {"is_altermagnet": false, "largest_spin_moment_within_a_sphere_μB": 0.75}, "ground_state": {"method": "r²SCAN+U", "program": "dft", "energy_above_hull_meV_per_atom": 94, "magnetic_order": "antiferromagnetic", "kind_of_order_is_decided_in_this_method": false}, "notes_on_the_results": {"notes": ["In the calculated order, spins are parallel out to 5.33 Å, and opposed in all of the V2–V4 pairs at 5.38 Å and in all at 5.43 Å. An element's sites are numbered as they come in the structure. The real crystal's pattern can be another.", "It isn't an altermagnet, since a translation takes one spin's atoms to the other's, which makes the two spins' bands the same at every k-point. None of the orders that were searched is one.", "The remaining notes are on the crystal's structure and ground state.", "The magnetic order is undecided, since the lowest states are too close to rank with confidence.", "The gap depends on the order: in r²SCAN+U and on the same k-points, another state, with a net moment of 2.0 μB per formula unit, has a gap that is 0.12 eV narrower."]}}